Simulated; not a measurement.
{"formula": "LaScTe2", "space_group": "R-3m", "property": "band gap", "method": {"name": "HSE06, without phonons or spin–orbit coupling", "program": "dft", "known_error": "In our tests HSE06 closed several narrow gaps, of up to 0.3 eV, and an optical one of 0.75 eV. A zero can also be false where the real crystal has a lower symmetry."}, "notes": ["The calculation keeps the crystal's symmetry, so it could miss a gap that needs orbitals or charges to order, or atoms to pair."], "values": {"band_gap_eV": 0.0, "band_gap_with_spin_orbit_eV": null}, "structure": {"cell": {"a": 4.305, "c": 21.82}, "sites": [["La", "3a", 0, 0, 0], ["Sc", "3b", 0, 0, 0.5], ["Te", "6c", 0, 0, 0.2395]], "relaxed_in": "r²SCAN+rVV10", "starting_structure": "a calculated one from the Alexandria database"}, "ground_state": {"method": "r²SCAN+rVV10", "program": "dft", "energy_above_hull_meV_per_atom": 50, "band_gap_eV": 0.0, "band_gap_with_spin_orbit_eV": 0.0, "magnetic_order": "none"}, "notes_on_the_results": {"notes": ["HSE06 with spin–orbit coupling wasn't run, since so plain a metal would have no gap with it either."]}, "run_times": {"this_property": ["HSE06 single point with band energies (4 atoms, 196 k-points, bands at 8 k-points): 47 s on 16 vCPUs (Intel Xeon)."]}}